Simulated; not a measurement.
{"formula": "Cs3U3NpS8", "space_group": "R-3m", "property": "Mössbauer parameters", "of": {"nucleus": "237Np"}, "method": {"name": "r²SCAN+rVV10", "program": "dft", "known_error": "In our tests its isomer shifts missed 6 measured ones by 6 mm/s on average, of a range of 92."}, "notes": ["The parameters are for atoms at rest. They are calculated with harder PAW data than usual. Velocities are for the γ ray of 59.54 keV. The coupling is eQVzz, for the ground level's tabulated quadrupole moment Q of +3886 mb (Stone, IAEA, INDC(NDS)-0833, 2021).", "The isomer shift is against NpAl₂, from the density at the nucleus by a straight line that is fitted to the measured shifts of 6 sites. So few sites, of which only one is in a metal, make the known error itself unsure. The one of Np(VI) was missed by 16 mm/s when it was left out of the fit. We haven't compared this nucleus's calculated couplings with measured ones.", "Spin–orbit coupling is left out, which can move the gradients at and beside U and Np. In our tests it moved some heavy elements' by next to nothing, and Bi's in Bi₂Se₃ by over half.", "The gradients are those of the magnetic state, whose order, uneven filling of the orbitals or slight distortion can give a site a gradient or an asymmetry that the structure's symmetry forbids.", "The remaining notes are on the crystal's structure and ground state.", "A partly filled 5f shell has several states in r²SCAN, and a calculation can end in one that is up to 0.1 eV per atom above the lowest, with another gap and another ranking of the magnetic orders.", "The ground state's moments on uranium and neptunium are the spins alone, without the orbital moments that spin–orbit coupling brings. The real moments on uranium and neptunium, and their order, may be quite different, or they may vanish.", "r²SCAN puts the filled 5f levels of uranium and neptunium too high and the empty ones too low, which can close a gap, and then makes its magnetic order unreliable.", "r²SCAN+rVV10 can give a metal moments that are too large, or that the real one lacks, and can choose the wrong order."], "caution": "The crystal's structure or ground state is in some doubt; see the notes after the results.", "structure": {"cell": {"a": 8.222, "c": 24.323}, "sites": [["Cs", "9d", 0.5, 0, 0.5], ["U", "9e", 0.5, 0, 0], ["Np", "3a", 0, 0, 0], ["S", "6c", 0, 0, 0.2722], ["S", "18h", 0.1652, 0.8348, 0.6064]], "relaxed_in": "r²SCAN+rVV10", "starting_structure": "a calculated one from the Alexandria database"}, "values": {"sites": {"Np": {"isomer_shift_mm_per_s": 19, "quadrupole_coupling_mm_per_s": null}}}, "ground_state": {"method": "r²SCAN+rVV10", "program": "dft", "energy_above_hull_meV_per_atom": 0, "magnetic_order": "ferromagnetic", "kind_of_order_is_decided_in_this_method": false}, "notes_on_the_results": {"notes": ["At Np the calculation gives a quadrupole coupling eQVzz of +38.27 mm/s, from Vzz = +19.6 along c and η = 0, with Vzz in 10²¹ V/m².", "No quadrupole coupling is given as a value, since the f shell may be partly filled, and this calculation can't be relied on for which of its orbitals are filled.", "No hyperfine field is given, since at Np it usually comes mostly from the 5f electrons' orbital moment, which needs spin–orbit coupling.", "The remaining notes are on the crystal's structure and ground state.", "The magnetic order is undecided, since the lowest states are too close to rank with confidence."]}, "run_times": {"this_property": ["r²SCAN+rVV10 single point with electric field gradients, 2 runs (15 atoms, spin-polarised, 800 eV cutoff): 15 min (200 k-points) and 17 min (448 k-points) on 16 vCPUs (Intel Xeon)."]}}